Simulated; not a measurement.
{"reaction": "SiF3(dmp) → SiF3 + dmp", "what": "Loss of dmp from (3-dimethylaminopropyl)trifluorosilane as a radical, in the gas", "ligands": {"dmp": "3-dimethylaminopropyl"}, "about": "Each species is calculated as one uncharged molecule in vacuum, in its lowest form found, whatever its form in a real solid, liquid or vapour. Molecules are chosen to fill series, and some have never been made.", "series": ["Loss of X from SiF3X as a radical, in the gas", "Loss of dmp from Si(dmp)Z3 as a radical, in the gas"], "method": {"program": "The DFT code, in Gaussian basis sets, with all electrons and scalar relativity (X2C).", "structures": "Shapes, conformers and spins were searched with the learned potential OrbMol-v2. The lowest few of each spin were then relaxed in PBE0-D3(BJ), which also gave the harmonic vibrations. That used x2c-TZVPPall on C and H, and the energies' basis on other atoms.", "energies": "Single points on those structures, each with a search for lower electronic states, in x2c-TZVPPall (quadruple zeta from K on) with added diffuse functions, and with no counterpoise correction. Open shells are unrestricted, and so is a singlet where that lowers it. Each species has the spin that is lowest in ωB97M-V, which is the main method. ωB97M(2) is a double hybrid.", "CCSD(T)": "On restricted Hartree–Fock orbitals, in x2c-TZVPPall, plus MP2's change on going to x2c-QZVPPall with added diffuse functions. Hf to Hg instead have cc-pwCVTZ-PP and cc-pwCVQZ-PP, with core potentials. The valence is correlated, with any shells just under it, and the rest is frozen. It isn't extrapolated to a complete basis.", "thermal_terms": "An ideal gas at 1 bar, of rigid rotors with PBE0-D3(BJ)'s unscaled harmonic vibrations. The entropy of modes under about 100 cm⁻¹ is damped by Grimme's formula. Only one conformer counts, so entropies and free energies of floppy molecules are rough. All the methods share these terms, and the spin–orbit shift.", "charges_and_bond_orders": "Intrinsic charges and spin populations come from the DFT code's own form of intrinsic atomic orbitals, and bond orders are Wiberg–Mayer indices in similar orbitals.", "spin_orbit_coupling": "Only degenerate radicals' first-order lowering is counted, from their PBE0 orbitals, or for a free atom from the DFT code's built-in PBE atom."}, "check_against_measurements": "This reaction counts as unchecked, as the check had too few cases like it. On 36 measured main-group bond enthalpies (nearly all to H, halogens or alkyls, and none of them to Ga or In), ωB97M-V is off by a mean of 10 kJ/mol (3.1%), and passes the marks that were set beforehand.", "check_of_the_search": "Of 139 random reactions that were searched again, with 2.5 times the effort and other random starts, 0 of 263 species and 2 of 32 saddles came out over 4 kJ/mol lower. The largest fall in a barrier was 41 kJ/mol (13%). The reaction enthalpies moved by a mean of 0.1 kJ/mol (0.04%). That leaves out 1 whose repeat hadn't ended.", "products_less_reactants": {"enthalpy_at_298_K_kJ_per_mol": {"ωB97M-V": 441.3, "PBE0-D3(BJ)": 414.1, "r²SCAN-D4": 399.4, "ωB97M(2)": 436.4, "CCSD(T)": 432.1}, "agreement": "The 5 values agree on its sign. They span 42 kJ/mol, or 9% of ωB97M-V's.", "its_parts_kJ_per_mol": {"ωB97M-V electronic energy": 459.1, "spin–orbit shift": 0.0, "PBE0-D3(BJ) zero-point energy": -23.0, "heating to 298 K": 5.1}, "PBE0-D3(BJ)_entropy_at_298_K_J_per_mol_K": 221, "ωB97M-V_Gibbs_energy_at_1_bar_kJ_per_mol": {"298 K": 375, "500 K": 330, "700 K": 286}, "D3(BJ)_dispersion's_part_of_PBE0's_value_kJ_per_mol": 19.1}, "the_broken_bond_in_PBE0-D3(BJ)": {"ligand": "dmp", "binds": "by 2 of its 2 possible donor atoms", "distances_Å": {"Si–C": 1.869, "Si–N": 2.266}, "sum_of_those_bonds'_orders": 1.08, "ligand's_intrinsic_charge_e": -0.11, "ligand's_Bader_charge_e": -0.59, "electronic_energy_to_part_the_unrelaxed_fragments_kJ_per_mol": 510, "their_relaxation_afterwards_kJ_per_mol": {"the rest": -27, "the ligand": -52}}, "ceilings_on_the_rate": {"method": "A rough ceiling, as no path was searched: the equilibrium constant, times the rate at which the two products would rejoin if every collision of hard spheres 5 Å across did so, and at most kT/h. A barrier to rejoining, a change of spin or the need to line up makes the real rate lower, perhaps by powers of ten. It's the forward rate alone, in the high-pressure limit, so a small molecule at a reactor's pressure can be far slower, and a surface far faster. The rates aren't checked against measurements, and an error of 10 kJ/mol changes one 8-fold at 300 °C. The methods share their entropies, whose error can be tenfold too, and isn't in the spread.", "200 °C": {"log10_of_the_rate_per_s": {"ωB97M-V": -27.4, "PBE0-D3(BJ)": -24.4, "r²SCAN-D4": -22.7, "ωB97M(2)": -26.8, "CCSD(T)": -26.4}, "spread_across_methods_in_powers_of_ten": 4.6, "in_ωB97M-V": {"set_by": "the products' parting", "ΔH_kJ_per_mol": 441, "log10_of_the_prefactor_of_exp(−ΔH/RT)_per_s": 21.3}}, "300 °C": {"log10_of_the_rate_per_s": {"ωB97M-V": -18.9, "PBE0-D3(BJ)": -16.4, "r²SCAN-D4": -15.1, "ωB97M(2)": -18.4, "CCSD(T)": -18.1}, "spread_across_methods_in_powers_of_ten": 3.8, "in_ωB97M-V": {"set_by": "the products' parting", "ΔH_kJ_per_mol": 441, "log10_of_the_prefactor_of_exp(−ΔH/RT)_per_s": 21.3}}, "400 °C": {"log10_of_the_rate_per_s": {"ωB97M-V": -13.0, "PBE0-D3(BJ)": -10.8, "r²SCAN-D4": -9.7, "ωB97M(2)": -12.6, "CCSD(T)": -12.2}, "spread_across_methods_in_powers_of_ten": 3.3, "in_ωB97M-V": {"set_by": "the products' parting", "ΔH_kJ_per_mol": 440, "log10_of_the_prefactor_of_exp(−ΔH/RT)_per_s": 21.2}}}, "species": [{"species": "SiF3(dmp)", "name": "(3-dimethylaminopropyl)trifluorosilane", "formula": "C5H12F3NSi", "spin": "singlet", "starts_relaxed": {"by the learned potential": 24, "by DFT, until clearly higher": 1}, "in_PBE0-D3(BJ)": {"bonds_to_the_centre": [{"ligand": "F", "count": 1, "distances_Å": {"Si–F": 1.618}, "bond_order": 0.61, "relaxed_force_constant_N_per_m": 431, "ligand's_intrinsic_charge_e": -0.59}, {"ligand": "F", "count": 2, "distances_Å": {"Si–F": 1.602}, "bond_order": 0.64, "relaxed_force_constant_N_per_m": 469, "ligand's_intrinsic_charge_e": -0.57}, {"ligand": "dmp", "count": 1, "binds": "by 2 of its 2 possible donor atoms", "distances_Å": {"Si–C": 1.869, "Si–N": 2.266}, "sum_of_those_bonds'_orders": 1.08, "ligand's_intrinsic_charge_e": -0.11}], "angles_degrees": {"C–Si–F": [98, 116, 125], "C–Si–N": [82], "F–Si–F": [97, 98, 113], "F–Si–N": [82, 83, 179]}, "centre's_charge_e": {"intrinsic": 1.82, "Bader": 3.18}, "dipole_moment_D": 5.47, "highest_filled_level_eV": -7.84, "orbital_gap_eV": 7.45, "zero_point_energy_kJ_per_mol": 471.7, "entropy_at_298_K_J_per_mol_K": 431, "strongest_harmonic_infrared_bands_[cm⁻¹,km/mol]": [[796, 184], [826, 128], [863, 148], [923, 99], [3023, 136]], "atoms_Å": "Si 0.000 0.000 0.000; F 0.425 1.543 -0.238; F 0.707 -0.631 -1.292; F 0.837 -0.216 1.349; C -1.851 0.238 -0.099; C -2.706 -1.024 -0.038; C -1.848 -2.231 -0.369; N -0.601 -2.149 0.391; C -0.842 -2.355 1.818; C 0.373 -3.129 -0.077; H -1.980 0.753 -1.057; H -2.139 0.973 0.656; H -3.545 -0.977 -0.734; H -3.145 -1.144 0.954; H -2.367 -3.177 -0.167; H -1.578 -2.217 -1.428; H -1.461 -1.556 2.223; H -1.344 -3.315 1.991; H 0.107 -2.343 2.347; H 0.534 -3.006 -1.145; H 1.321 -2.969 0.437; H 0.029 -4.151 0.123"}}, {"species": "SiF3", "name": "silicon trifluoride", "formula": "F3Si", "spin": "doublet", "⟨S²⟩_in_ωB97M-V": 0.751, "starts_relaxed": {"by the learned potential": 16, "by DFT, until clearly higher": 3}, "in_PBE0-D3(BJ)": {"bonds_to_the_centre": [{"ligand": "F", "count": 3, "distances_Å": {"Si–F": 1.581}, "bond_order": 0.73, "relaxed_force_constant_N_per_m": 555, "ligand's_intrinsic_charge_e": -0.54}], "angles_degrees": {"F–Si–F": [108]}, "centre's_charge_e": {"intrinsic": 1.63, "Bader": 2.55}, "centre's_intrinsic_spin_population": 0.83, "dipole_moment_D": 1.11, "highest_filled_level_eV": -7.92, "orbital_gap_eV": 4.48, "zero_point_energy_kJ_per_mol": 22.1, "entropy_at_298_K_J_per_mol_K": 283, "strongest_harmonic_infrared_bands_[cm⁻¹,km/mol]": [[282, 20], [399, 58], [826, 75], [954, 371]], "atoms_Å": "Si 0.000 0.000 0.000; F -1.015 0.765 0.940; F -0.079 0.652 -1.438; F 1.459 0.234 0.562"}}, {"species": "dmp", "name": "3-dimethylaminopropyl radical", "formula": "C5H12N", "smiles": "[CH2]CCN(C)C", "spin": "doublet", "⟨S²⟩_in_ωB97M-V": 0.753}], "run_times": ["search over shapes, conformers and spins, with the learned potential OrbMol-v2, 3 runs (4 to 22 atoms): 28 to 65 s each on 4 vCPUs (AMD EPYC).", "PBE0-D3(BJ) relaxations and vibrations, in the DFT code, 2 runs (18 to 22 atoms): 72 to 169 s each on 8 vCPUs (AMD EPYC).", "single points in four functionals, with PBE0's charges and bond orders, in the DFT code, 2 runs (18 to 22 atoms): 45 to 139 s each on 8 vCPUs (AMD EPYC, Intel Xeon).", "PBE0-D3(BJ) relaxations and vibrations, in the DFT code (4 atoms): 34 s on 4 vCPUs (AMD EPYC).", "single points in four functionals, with PBE0's charges and bond orders, in the DFT code (4 atoms): 13 s on 4 vCPUs (AMD EPYC).", "CCSD(T) in a triple-zeta basis, and MP2 in a quadruple-zeta one, in the DFT code (22 atoms): 558 s on 32 vCPUs (AMD EPYC).", "CCSD(T) in a triple-zeta basis, and MP2 in a quadruple-zeta one, in the DFT code (4 atoms): 16 s on 4 vCPUs (AMD EPYC).", "CCSD(T) in a triple-zeta basis, and MP2 in a quadruple-zeta one, in the DFT code (18 atoms): 506 s on 16 vCPUs (AMD EPYC).", "PBE0-D3(BJ) single points of the two unrelaxed fragments, in the DFT code (4 atoms): 7 s on 8 vCPUs (AMD EPYC)."]}